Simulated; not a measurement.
{"formula": "Sc6Ir5Pd", "space_group": "Cmmm", "property": "plasma frequency and Fermi velocity", "method": {"name": "r²SCAN", "program": "The DFT code and BoltzTraP2 26.3.1", "known_error": "In our tests on 28 metals, its plasma frequencies missed the measured ones by 13% in the median and were mostly too high, most of all in the magnets Fe and FeSn, at 1.7 and 2.6 times the measured."}, "notes": ["BoltzTraP2 interpolated the bands from 478 irreducible k-points. The sums over the Fermi surface are at 300 K, without spin–orbit coupling. The plasma frequency is Drude's, unscreened. All electrons are taken to have one mean free path λ, which isn't calculated. Correlations that make electrons heavier are left out.", "These are the figures of the magnetic order that is given, and can change much with that order."], "caution": "The crystal's structure or ground state is in some doubt; see the notes after the results.", "structure": {"cell": {"a": 4.579, "b": 13.739, "c": 6.394}, "sites": [["Sc", "4k", 0, 0, 0.248], ["Sc", "8n", 0, 0.3321, 0.2498], ["Ir", "2b", 0.5, 0, 0], ["Ir", "4i", 0, 0.1665, 0], ["Ir", "4j", 0, 0.1661, 0.5], ["Pd", "2c", 0.5, 0, 0.5]], "relaxed_in": "r²SCAN", "starting_structure": "a calculated one from the Alexandria database"}, "values": {"plasma_frequency_eV": 3.83, "rms_fermi_velocity_1e5_m_per_s": 5.29, "resistivity_times_mean_free_path_1e-16_ohm_m2": 19.9, "lowest_plasma_frequency_eV": 2.78, "highest_plasma_frequency_eV": 4.35, "resistivity_times_mean_free_path_along_best_axis_1e-16_ohm_m2": 15.7, "resistivity_times_mean_free_path_along_worst_axis_1e-16_ohm_m2": 33.3}, "ground_state": {"method": "r²SCAN", "program": "dft", "energy_above_hull_meV_per_atom": 4, "magnetic_order": "ferromagnetic", "kind_of_order_is_decided_in_this_method": false}, "notes_on_the_results": {"notes": ["The plasma frequency is 4.35 eV along a, 4.17 along b and 2.78 along c, with a root mean square of 3.83.", "The resistivity times λ is 15.7 × 10⁻¹⁶ Ω m² along a, 17.5 along b and 33.3 along c, with a harmonic mean of 19.9.", "The mean plasma frequency is 2.83 eV for the majority spin and 2.58 eV for the minority spin, which add in squares. In these sums the two spins have 0.20 and 0.14 states per eV and atom, with root-mean-square velocities of 5.10 and 5.54 × 10⁵ m/s. With one relaxation time, the current's spin polarisation is 9%, in favour of the majority spin.", "The remaining notes are on the crystal's structure and ground state.", "The magnetic order is undecided, since a rougher run with opposed spins, which are slight within the atomic spheres, ended near or below parallel spins and wasn't followed up. DFT often gives a metal weak moments that the real one lacks, so this one's may not be real."]}, "run_times": {"this_property": ["r²SCAN single point with band energies, 5 runs (12 atoms, 432 k-points, spin-polarised): from 29 s (bands at 80 k-points) to 1.7 min (bands at 478 k-points) on 16 vCPUs, summing to 4.5 min.", "BoltzTraP2, band interpolation and Boltzmann transport, 3 runs (12 atoms): from 8 s (14 bands, 80 irreducible k-points) to 13 s (17 bands, 192 irreducible k-points) on 4 vCPUs (AMD EPYC), summing to 33 s.", "Together these used 73 vCPU-minutes."]}}